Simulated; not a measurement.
{"formula": "Dy2O3", "space_group": "Ia-3", "property": "a dopant's or impurity's charge states, levels and formation energy", "of": {"defect": "La on Dy's site", "site": ["Dy", "8a", 0, 0, 0]}, "series": ["Guests on Dy's site in Dy2O3 (Ia-3)", "La on Dy's site in different crystals"], "results": {"r²SCAN": {"method": {"name": "r²SCAN supercell at one k-point, searched from several starting structures in PBEsol, corrected for its size, and set against HSE06's band edges, with the energies of the states that are stable or nearly so from a larger supercell of 160 atoms", "program": "VASP 6.6.1 for the supercells and the alignment of the band edges, and our DFT code for the host's permittivities, gap in HSE06 and competing phases, with our own scripts for the search, the relaxations and the size correction", "known_error": "As it's run here, against 16 measured levels of s and p elements on a site (12 in Si or Ge), this method was 0.09 eV off on average, or 7% of the gap (34% at worst), where guessing mid-gap is 31% off. That passed our mark. It gave no value for 2 more. The tests of the method as it's run here weren't blind: the calculation, and our rules for which values count, were refined after results on those cases had been seen, though nothing was fitted to them. Formation energies were checked only for 8 interstitial 3d metals in Si, and were 0.43 eV (16%) from measured ones on average, and mostly too low.", "formation_energies": "They are VASP's, all lowered by 0.27 eV, which is our DFT code's difference from it on single points at a charge of 0, each with its own elements. That is because VASP's PAW files here are lighter. For these runs in our DFT code, VASP's structures were stretched evenly by 0.67% in length, to its own lattice for this crystal."}, "values": {"host_band_gap_in_HSE06_eV": 5.45, "stable_charges": [0, -1], "further_charges_may_be_stable": true, "transition_levels": [{"charges": "0/-1", "above_valence_band_eV": 5.31, "below_conduction_band_eV": 0.14}], "formation_energy_with_fermi_level_at_valence_band_top_eV": {"0": 0.21, "-1": 5.52, "-2": 11.35}, "formation_energy_with_fermi_level_in_mid_gap_eV": 0.21, "growth_for_these_energies": {"favours_the_defect": "most", "chemical_potentials_from_elements_at_0_K_eV": {"La": -7.53, "Dy": -7.83}, "in_equilibrium_with": ["solid La₂O₃ from the Materials Project"]}, "unpaired_electrons_outside_4f_shells": {"0": 0, "-1": 1}}, "bader_charges": {"method": "Bader's partition of r²SCAN's density in our DFT code, on VASP's structures and spins, in units of e. They are usually much smaller than formal charges. For these runs in our DFT code, VASP's structures were stretched evenly by 0.67% in length, to its own lattice for this crystal.", "by_the_cell's_charge": {"+2": {"guest": 2.12, "atom_that_it_replaces": 2.17, "nearest_neighbours": [{"element": "O", "count": 6, "mean_charge": -1.31, "in_the_perfect_crystal": -1.44}]}, "0": {"guest": 2.1, "atom_that_it_replaces": 2.17, "nearest_neighbours": [{"element": "O", "count": 6, "mean_charge": -1.42, "in_the_perfect_crystal": -1.44}]}, "−1": {"guest": 1.75, "atom_that_it_replaces": 2.17, "nearest_neighbours": [{"element": "O", "count": 6, "mean_charge": -1.43, "in_the_perfect_crystal": -1.44}]}}}, "second_code": {"method": "Our DFT code repeated the stable states in r²SCAN as single points on VASP's structures and spins, with its own PAW files and its own energies of the elements. It then searched each for a lower electronic state, with the spin free and the atoms held. The structures, the band edges, any change in a larger supercell and any hydrogen-like estimate are taken from the first calculation, so those aren't checked. For these runs in our DFT code, VASP's structures were stretched evenly by 0.67% in length, to its own lattice for this crystal. For a localised carrier only the closed shell at its structure was repeated, since its energy is taken from that.", "levels_above_valence_band": {"(0/−1)": {"VASP_eV": 5.31, "dft_eV": 5.26, "difference_as_percent_of_the_gap": -0.9}}, "formation_energy_from_the_elements_in_mid_gap": {"dft_eV": 0.51, "difference_as_percent": -34.8}, "search_by_charge": {"+2": "It found no state more than 0.05 eV lower.", "0": "It found no state more than 0.05 eV lower.", "−1": "It found no state more than 0.05 eV lower."}}}, "HSE06": {"method": {"name": "HSE06 supercell at one k-point, with the atoms relaxed from where r²SCAN left them after a search in PBEsol, and also from where the other hybrid did, and corrected for its size, with r²SCAN's changes of energy in a larger supercell of 160 atoms", "program": "Our DFT code, after the semilocal runs in VASP 6.6.1, with our own scripts for the search, the relaxations and the size correction", "known_error": "As it's run here, against 18 measured levels of s and p elements on a site (13 in Si or Ge), this method was 0.08 eV off on average, or 9% of the gap (36% at worst), and mostly too high, where guessing mid-gap is 32% off. That passed our mark. The tests of the method as it's run here weren't blind: the calculation, and our rules for which values count, were refined after results on those cases had been seen, though nothing was fitted to them."}, "values": {"host_band_gap_eV": 5.46, "stable_charges": [0, -1], "further_charges_may_be_stable": true, "transition_levels": [{"charges": "0/-1", "above_valence_band_eV": 5.34, "below_conduction_band_eV": 0.12}]}}, "DD-RSH-CAM": {"method": {"name": "DD-RSH-CAM supercell at one k-point, with the atoms relaxed from where r²SCAN left them after a search in PBEsol, and also from where the other hybrid did, and corrected for its size, with r²SCAN's changes of energy in a larger supercell of 160 atoms", "program": "Our DFT code, after the semilocal runs in VASP 6.6.1, with our own scripts for the search, the relaxations and the size correction", "known_error": "As it's run here, against 16 measured levels of s and p elements on a site (13 in Si or Ge), this method was 0.10 eV off on average, or 10% of the gap (42% at worst), and mostly too high, where guessing mid-gap is 31% off. That passed our mark. It gave no value for 2 more. The tests of the method as it's run here weren't blind: the calculation, and our rules for which values count, were refined after results on those cases had been seen, though nothing was fitted to them."}, "values": {"host_band_gap_eV": 6.73, "stable_charges": [0, -1], "further_charges_may_be_stable": true, "transition_levels": [{"charges": "0/-1", "above_valence_band_eV": 6.27, "below_conduction_band_eV": 0.45}]}}}, "formation_energy_from_the_elements_in_mid_gap": {"about": "The guest comes from its element at 0 K, and any atom that it replaces returns to its own, so no compound limits their chemical potentials. The Fermi level is in the middle of HSE06's gap, and each method has its own lowest charge there. The elements have r²SCAN's structures and magnetic orders in each method, but for weak moments and moves worth under 0.05 eV, and any change that r²SCAN found in a larger supercell is added in each. Unless it's noted otherwise, the r²SCAN and rev-vdW-DF2 values are VASP's, shifted by our DFT code's difference from it on single points in r²SCAN. The HSE06 value comes from the same code and supercells as its levels, with no dispersion forces. The rev-vdW-DF2 value comes from single points in VASP on r²SCAN's structures and spins, at each charge within 0.5 eV of the lowest in r²SCAN. HSE06's and rev-vdW-DF2's formation energies haven't been checked against measurements. The shift of VASP's values is 0.27 eV downwards. The 4f electrons of Dy are held in the core, in the metal too, which may move all these values alike by some tenths of an eV.", "r²SCAN": {"program": "VASP, shifted towards our DFT code", "charge": 0, "energy_eV": 0.51}, "HSE06": {"no_value": "It isn't settled in this method."}, "rev-vdW-DF2": {"program": "VASP, shifted towards our DFT code", "charge": 0, "energy_eV": 0.42}, "agreement": {"on_the_sign": "they agree", "spread_eV": 0.09, "spread_as_percent_of_the_mean_size": 19}}, "explaining_quantities": {"about": "These are for the first supercell, and the charges that came out stable, except those whose energy is only an estimate. Each functional relaxes from the last one's structure, and stops once it's predicted to gain under 8 meV more (16 in r²SCAN, after its first step), so distances may be a few hundredths of an Å off its own minimum, or still the last one's. One k-point can split bonds that should be equal, by as much as 6% for a soft centre in a narrow gap, and so a splitting of that size doesn't show a real distortion. A guest's move off its site may be false too. Orbitals are Kohn–Sham ones at the supercell's one k-point, which misses the band edges, and count from that functional's own valence-band top with no correction for the cell's charge, so they aren't transition levels. The nearest atoms needn't all be bonded.", "host_band_edges_on_r²SCAN's_structure_with_the_mean_potentials_aligned": {"r²SCAN": {"valence_band_top_eV": 0.0, "conduction_band_bottom_eV": 4.52}, "HSE06": {"valence_band_top_eV": -0.75, "conduction_band_bottom_eV": 4.7}}, "host_static_permittivity_in_r²SCAN_principal_values": [12.7, 12.7, 12.7], "r²SCAN": {"moments_and_shares": "within VASP's atomic spheres", "nearest_atoms_of_the_replaced_atom_Å": {"O": [2.28, 2.28, 2.28, 2.28, 2.28, 2.28]}, "by_charge": {"+2": {"is_settled": false, "no_atom_moved_in_this_functional": true, "nearest_atoms_Å": {"O": [2.31, 2.38, 2.38, 2.39, 2.39, 2.6]}, "guest_off_its_site_Å": 0.07, "largest_move_of_a_host_atom_Å": 0.92, "the_cell's_moment_μB": 0, "highest_filled_orbital": {"eV": -0.06, "percent_on_the_guest": 0}, "lowest_empty_orbital": {"eV": 3.29, "percent_on_the_guest": 5}}, "+1": {"is_settled": false, "nearest_atoms_Å": {"O": [2.36, 2.39, 2.39, 2.39, 2.4, 2.53]}, "guest_off_its_site_Å": 0.03, "largest_move_of_a_host_atom_Å": 0.32, "percent_of_the_trapped_carrier_on_the_guest": 1}, "0": {"no_atom_moved_in_this_functional": true, "nearest_atoms_Å": {"O": [2.39, 2.39, 2.39, 2.39, 2.39, 2.39]}, "guest_off_its_site_Å": 0.0, "largest_move_of_a_host_atom_Å": 0.12, "the_cell's_moment_μB": 0, "highest_filled_orbital": {"eV": -0.03, "percent_on_the_guest": 0}, "lowest_empty_orbital": {"eV": 4.94, "percent_on_the_guest": 8}}, "-1": {"nearest_atoms_Å": {"O": [2.4, 2.4, 2.4, 2.46, 2.46, 2.46]}, "guest_off_its_site_Å": 0.15, "largest_move_of_a_host_atom_Å": 0.2, "the_cell's_moment_μB": 1, "moment_on_the_guest_μB": 0.12, "highest_filled_orbital": {"eV": 3.91, "percent_on_the_guest": 20}, "lowest_empty_orbital": {"eV": 4.93, "percent_on_the_guest": 4}}}}, "HSE06": {"moments_and_shares": "Hirshfeld's and Voronoi's, in our DFT code", "nearest_atoms_of_the_replaced_atom_Å": {"O": [2.28, 2.28, 2.28, 2.28, 2.28, 2.28]}, "by_charge": {"+2": {"is_settled": false, "nearest_atoms_Å": {"O": [2.29, 2.36, 2.37, 2.37, 2.37, 2.59]}, "guest_off_its_site_Å": 0.07, "largest_move_of_a_host_atom_Å": 0.93, "the_cell's_moment_μB": 0, "highest_filled_orbital": {"eV": -0.06, "percent_on_the_guest": 0}, "lowest_empty_orbital": {"eV": 4.8, "percent_on_the_guest": 4}}, "0": {"nearest_atoms_Å": {"O": [2.37, 2.37, 2.37, 2.37, 2.37, 2.37]}, "guest_off_its_site_Å": 0.0, "largest_move_of_a_host_atom_Å": 0.1, "the_cell's_moment_μB": 0, "highest_filled_orbital": {"eV": -0.04, "percent_on_the_guest": 0}, "lowest_empty_orbital": {"eV": 5.91, "percent_on_the_guest": 3}}, "-1": {"nearest_atoms_Å": {"O": [2.38, 2.38, 2.38, 2.43, 2.43, 2.43]}, "guest_off_its_site_Å": 0.14, "largest_move_of_a_host_atom_Å": 0.18, "the_cell's_moment_μB": 1, "moment_on_the_guest_μB": 0.22, "highest_filled_orbital": {"eV": 4.43, "percent_on_the_guest": 17}, "lowest_empty_orbital": {"eV": 5.9, "percent_on_the_guest": 2}}}}, "DD-RSH-CAM": {"moments_and_shares": "Hirshfeld's and Voronoi's, in our DFT code", "nearest_atoms_of_the_replaced_atom_Å": {"O": [2.28, 2.28, 2.28, 2.28, 2.28, 2.28]}, "by_charge": {"+2": {"is_settled": false, "nearest_atoms_Å": {"O": [2.29, 2.37, 2.37, 2.38, 2.38, 2.6]}, "guest_off_its_site_Å": 0.08, "largest_move_of_a_host_atom_Å": 0.96, "the_cell's_moment_μB": 0, "highest_filled_orbital": {"eV": -0.06, "percent_on_the_guest": 0}, "lowest_empty_orbital": {"eV": 6.54, "percent_on_the_guest": 5}}, "0": {"nearest_atoms_Å": {"O": [2.37, 2.37, 2.37, 2.37, 2.37, 2.37]}, "guest_off_its_site_Å": 0.0, "largest_move_of_a_host_atom_Å": 0.1, "the_cell's_moment_μB": 0, "highest_filled_orbital": {"eV": -0.04, "percent_on_the_guest": 0}, "lowest_empty_orbital": {"eV": 7.2, "percent_on_the_guest": 4}}, "-1": {"nearest_atoms_Å": {"O": [2.37, 2.37, 2.37, 2.43, 2.43, 2.43]}, "guest_off_its_site_Å": 0.14, "largest_move_of_a_host_atom_Å": 0.17, "the_cell's_moment_μB": 1, "moment_on_the_guest_μB": 0.23, "highest_filled_orbital": {"eV": 4.93, "percent_on_the_guest": 18}, "lowest_empty_orbital": {"eV": 7.2, "percent_on_the_guest": 2}}}}}, "structure": {"host": {"relaxed_in": "r²SCAN", "relaxed_by": "VASP 6.6.1", "cell": {"a": 10.599}, "sites": [["Dy", "8a", 0, 0, 0], ["Dy", "24d", 0.2823, 0, 0.25], ["O", "48e", 0.0986, 0.1412, 0.6295]], "starting_structure": "a calculated one from the Materials Project"}, "defect_in_r²SCAN": {"supercell_vectors_Å": [[0.0, 0.0, -10.599], [0.0, 10.599, 0.0], [10.599, 0.0, 0.0]], "the_16_nearest_atoms_from_the_guest_by_charge_Å": {"+2, not settled": [["O", -1.11, 1.52, 1.35], ["O", -1.54, -1.41, 1.13], ["O", 1.45, -1.18, 1.48], ["O", 1.59, 1.31, -1.2], ["O", -1.37, 1.12, -1.6], ["O", 0.59, -2.27, -1.13], ["Dy", -2.34, -0.02, 2.65], ["Dy", -2.67, 2.32, -0.07], ["O", -0.49, -3.33, -1.14], ["Dy", 0.02, -2.73, 2.31], ["Dy", 0.05, 2.65, -2.41], ["Dy", 2.76, -2.48, 0.07], ["Dy", 2.46, 0.06, -2.82], ["Dy", 0.02, 2.61, 2.95], ["Dy", -2.68, -2.96, 0.06], ["Dy", 3.03, -0.05, 2.62]], "+1, not settled": [["O", -1.15, 1.53, 1.38], ["O", 1.52, 1.41, -1.18], ["O", -1.59, -1.41, 1.1], ["O", 1.39, -1.17, 1.56], ["O", -1.43, 1.12, -1.57], ["O", 1.32, -1.61, -1.43], ["Dy", -2.37, 0.0, 2.67], ["Dy", -2.7, 2.34, -0.04], ["Dy", -0.06, -2.7, 2.34], ["Dy", -0.03, 2.69, -2.36], ["Dy", 2.29, 0.06, -2.78], ["Dy", 2.7, -2.43, 0.11], ["Dy", 2.63, 3.0, -0.03], ["Dy", 2.97, -0.02, 2.67], ["Dy", -0.05, 2.66, 2.98], ["Dy", -2.7, -3.0, 0.01]], "0": [["O", -1.14, 1.56, 1.41], ["O", 1.56, 1.41, -1.14], ["O", 1.14, -1.56, -1.41], ["O", -1.41, 1.14, -1.56], ["O", 1.41, -1.14, 1.56], ["O", -1.56, -1.41, 1.14], ["Dy", 2.68, -2.35, 0.01], ["Dy", 2.35, -0.01, -2.68], ["Dy", -2.35, 0.01, 2.68], ["Dy", -2.68, 2.35, -0.01], ["Dy", -0.01, -2.68, 2.35], ["Dy", 0.01, 2.68, -2.35], ["Dy", 3.0, -0.02, 2.66], ["Dy", -3.0, 0.02, -2.66], ["Dy", 2.66, 3.0, -0.02], ["Dy", -2.66, -3.0, 0.02]], "-1": [["O", 1.3, -1.51, -1.34], ["O", -1.34, 1.3, -1.51], ["O", -1.51, -1.34, 1.3], ["O", 1.48, -1.08, 1.64], ["O", 1.64, 1.48, -1.08], ["O", -1.08, 1.64, 1.48], ["Dy", 2.43, 0.07, -2.6], ["Dy", -2.6, 2.43, 0.07], ["Dy", 0.06, -2.6, 2.43], ["Dy", 2.77, -2.27, 0.11], ["Dy", 0.1, 2.77, -2.27], ["Dy", -2.27, 0.11, 2.77], ["Dy", 0.02, -2.51, -2.87], ["Dy", -2.87, 0.02, -2.51], ["Dy", -2.51, -2.87, 0.02], ["Dy", 3.07, 0.06, 2.74]]}}}, "notes": {"on all the methods": ["Charges from +2 to −2 were calculated, in a supercell of 80 atoms whose images lie 10.6 Å apart. There, at one mean-value k-point, away from Γ, VASP relaxed 97 defect structures with PBEsol, and then, with r²SCAN, the best at each charge that the defect held. A relaxation stops, often at its first step in the second functional, once it is predicted to gain under 4 meV more in the first or 8 meV in the second (16 after its first step), and that gain is counted. One that runs out of steps may have up to 50 meV left. The size correction (after Kumagai and Oba) uses a static permittivity of 12.7. Of the structures in PBEsol, 28 began from random distortions on the reported site, at charges of 0, −1 and −2, and five of these came to no usable end. Where PBEsol left other forms near the best there, the lowest few were relaxed in r²SCAN too. Last, at +2, eight in PBEsol began with two of the host's O atoms joined, which led to a lower state at a charge of +2. That stage, with its finds carried to nearby charges, lowered the first supercell's own state by 1.01 eV at +2. Each of two sites of Dy had its own search through the charges. The numbers here are for the site Dy1, on which the defect costs least in r²SCAN, to within 0.1 eV, in mid-gap.", "The levels on the other site are only for information, and are from r²SCAN's energies in the first supercell, counted from HSE06's valence-band top. On Dy2 it costs 0.05 eV more in mid-gap, and has (+1/0) at 0.54 eV; (0/−1) at 5.35 eV.", "An electron that might trap itself beside it wasn't sought.", "This La has no valence electron left to give once the defect's charge is 0, so at +2 the further holes are on the host's atoms.", "Only the nearest neighbours are listed, so longer bonds may be left out.", "An element's sites are numbered in the order in which the structure lists them.", "Every value leaves out spin–orbit coupling, which in r²SCAN narrows the host's gap by 0.02 eV (0%).", "The host was relaxed with its symmetry kept. On a coarser k-mesh that both codes took, VASP's gap with the supercell's PAW files differs from our DFT code's in HSE06 by +0.041 eV (+0.7%), and in DD-RSH-CAM by +0.044 eV (+0.7%). The conduction-band bottom is set by our DFT code's gap, so depths below it from VASP's cells would change by as much against VASP's own.", "DD-RSH-CAM's share of exact exchange comes from the electronic permittivity in r²SCAN, and wasn't made self-consistent. Fitted to the screening in the random-phase approximation on r²SCAN's bands, its inverse range is 1.41 Å⁻¹.", "The search can still miss a lower structure. In 91 settled defects of a random sample, twelve further random starting structures at each charge that they held lowered the least energy at some Fermi level by over 0.1 eV in 11, in r²SCAN's first supercell. The median of those falls was 0.4 eV (17% of the gap), and the largest 1.9 eV. Counting unstable charges too, 27 of 424 states fell by over 0.1 eV. This record's values include no such further random structures.", "Our DFT code ran the hybrids, and any G₀W₀, on VASP's lattice, where its own r²SCAN has this crystal under a pressure of 3.3 GPa. ", "To scale any error here, 0.1 eV is 1.8% of this crystal's gap in HSE06. The tests and other runs of ours that the methods' notes cite mostly used earlier builds of the programs."], "on r²SCAN": ["Aligned by the mean electrostatic potential, HSE06's valence-band top lies 0.75 eV below r²SCAN's, and its conduction-band bottom 0.18 eV above r²SCAN's, whose gap is 4.52 eV with the supercell's settings. The 4f electrons of Dy are held in the core, so any band edge, level or trapping that they would bring is left out. Unless it is said below, a deep level stays put while those edges move, so its depth changes by that edge's shift.", "With r²SCAN, VASP also relaxed the states that are stable or nearly so in a larger supercell, of 160 atoms whose images lie 15.0 Å apart, and corrected them likewise. That changed their energies by +0.09 eV at +2, +0.01 eV at +1 with the hole trapped, 0.00 eV at 0 and −0.04 eV at −1. The results include those changes, while the structures and the relaxation that follows a capture are the first cell's. Any other charge takes the change of the nearest one that was repeated without a trapped carrier. Counting from the valence-band top, the first cell alone gave (+2/+1) unsettled at 0.23 eV; (+1/0) at 0.60 eV; (0/−1) at 5.35 eV. Not all of that is settled.", "At a charge of 0, it has 6 O at 2.39 Å, where Dy had 6 O at 2.28 Å. At a charge of −1, with one unpaired electron and 72% of the atoms' spin on one La and three Dy, it has 6 O at 2.40 to 2.46 Å, where Dy had 6 O at 2.28 Å. At a charge of +2, it has 6 O at 2.31 to 2.60 Å, where Dy had 6 O at 2.28 Å, and 2 O atoms have moved 0.8 to 0.9 Å off their sites, and two O have formed a bond of 1.52 Å. At a charge of +1 the defect has the localised hole. It is shared by two O, which close from 2.86 to 2.56 Å and hold 46% and 28% of its orbital.", "The following capture's numbers are only for information, and aren't settled, since the energy of one of its two charges isn't. At a charge of +1 the defect can capture an electron from the conduction-band bottom, which frees 4.86 eV. The atoms then move, by 3.1 amu^½ Å in mass-weighted distance, and give 1.08 eV to phonons, so the emission peaks at 3.78 eV. Of that relaxation, 0.30 eV is the correction for the cell's size, mostly for the ions' polarisation beyond it. The motion and its forces are only those within the cell. By the forces that set off that motion, the phonons' mean energy is 48 meV, and so the Huang–Rhys factor is 23. That makes the band 0.53 eV wide at half its height in the cold, and 0.63 eV at 300 K. The two states' parabolas cross 3.3 eV up, which is the classical barrier to capture without light. Any error in HSE06's gap passes into these energies.", "Where La has a partly filled d or f shell, its levels are less sure, since r²SCAN misplaces such a shell.", "At a charge of +2, some of the holes are in a bond between the host's own O atoms. In r²SCAN the lowest such bond that we found in the perfect crystal, calculated likewise, has its own level (+2/0) 0.33 eV above the valence-band top. The defect's state in r²SCAN lies only 0.08 eV lower than it would with such holes in such bonds far away, so they are taken as the host's, and that method counts no charge from +2 up. A hole traps itself beside it by 0.59 eV, and in the perfect crystal by 0.48 eV, so the defect hardly binds it, and the energy and levels at a charge of +1 aren't counted. Whether a charge more positive than 0 is stable isn't known, since that turns on an energy that this method can't give.", "These numbers aren't settled, and are only for information. With the Fermi level at the valence-band top, the formation energy came out at −0.53 eV at a charge of +2 and −0.38 eV at +1. A localised carrier's energy is from an orbital of the distorted cell without it, and moves with its band edge from r²SCAN to HSE06. Counted from the valence-band top, the runs put the level (+2/+1) at 0.14 eV and the level (+1/0) at 0.59 eV.", "O₂ is taken as no richer than at 1000 K and 1 bar, and all else is at 0 K.", "At a charge of −2, where it isn't stable, the last carriers may be the band's own, which only so small a cell holds near the defect. The level (0/−1) lies inside r²SCAN's own conduction band, and would leave the gap if it moved with that edge to HSE06's. HSE06 often makes so wide a gap too narrow, by a few tenths of an eV or, in the widest, by over 2 eV, so levels may lie further from one edge or both than is given, and one just inside the true gap may be missed. The edges' error also passes into the formation energies of charged states, and of those with a shallow or localised carrier.", "The chemical potentials rest on energies at 0 K in r²SCAN, by our DFT code, of the elements, the host and any competing phases, each relaxed within its symmetry and searched for lower magnetic states in small cells. Those phases were picked from lists of known and predicted crystals by earlier calculations and learned potentials' estimates, so one may have been missed. Unmeasured cells that seem to be only the host with a little of the guest weren't counted.", "The formation energy depends only on the difference between the two chemical potentials, and other pairs may give the same.", "In our DFT code's runs too the 4f electrons of Dy were held in the core, which can put a potential that is counted from the metal some tenths of an eV off."], "on HSE06": ["Our DFT code then relaxed the perfect cell and six of the defect's structures in HSE06, on the same lattice. The perfect cell's atoms hardly moved. The valence-band top and the gap of 5.46 eV are HSE06's by our DFT code for the crystal's own cell, whose atoms were relaxed likewise, but on a k-mesh and with its symmetry kept. That widened the gap by 0.01 eV. The 4f electrons of Dy are held in the core, so any band edge, level or trapping that they would bring is left out.", "The study in r²SCAN has these doubts. At a charge of +2, some of the holes are in a bond between the host's own O atoms. In r²SCAN the lowest such bond that we found in the perfect crystal, calculated likewise, has its own level (+2/0) 0.33 eV above the valence-band top. The defect's state in r²SCAN lies only 0.08 eV lower than it would with such holes in such bonds far away, so they are taken as the host's, and that method counts no charge from +2 up. A hole traps itself beside it by 0.59 eV, and in the perfect crystal by 0.48 eV, so the defect hardly binds it, and the energy and levels at a charge of +1 aren't counted. Whether a charge more positive than 0 is stable isn't known, since that turns on an energy that this method can't give. The hybrid started only from its structures and what those became in the other hybrid, so a level beside a charge of +1 isn't settled here either.", "At a charge of +2, some of the holes are in a bond between the host's own O atoms. In HSE06 the lowest such bond that we found in the perfect crystal, calculated likewise, has its own level (+2/0) 0.40 eV above the valence-band top. The defect's state in HSE06 lies only 0.08 eV lower than it would with such holes in such bonds far away, so they are taken as the host's, and that method counts no charge from +2 up. Whether a charge more positive than 0 is stable isn't known.", "At each structure's end our DFT code searched for a lower electronic state, with the net spin free. The atoms were held in that search, so it can miss a state that is lower only once they have moved. For the states that count it found none more than 0.03 eV lower.", "At a charge of +1 the defect was also relaxed from the structure and spin that it has in DD-RSH-CAM, which gave no clearly lower state that it holds tightly.", "With r²SCAN, VASP also relaxed the states that are stable or nearly so in a larger supercell, of 160 atoms whose images lie 15.0 Å apart, and corrected them likewise. That changed their energies by +0.09 eV at +2, +0.01 eV at +1, 0.00 eV at 0 and −0.04 eV at −1. HSE06 wasn't run in that cell, and its energies at those charges are given the same changes. Any other charge takes the change of the nearest one that was repeated without a trapped carrier. Where its own hole is spread and not trapped, that state takes the change of the one without it.", "As the Fermi level rises through the gap, the defect's charge seems to go from +2 to 0, then −1. (+2/0) isn't settled, and came out 0.44 eV above the valence-band top and 5.02 eV below the conduction-band bottom. It takes more than one electron at once (negative U), and there the charge +1 lies 0.25 eV higher. (0/−1) lies 5.34 eV above the valence-band top and 0.12 eV below the conduction-band bottom.", "Counting from the valence-band top, the study from r²SCAN's energies, in HSE06's gap of 5.45 eV on r²SCAN's structure, has (+2/+1) unsettled at 0.14 eV; (+1/0) at 0.59 eV; (0/−1) at 5.31 eV. That study's energy at a charge of +1 isn't plain r²SCAN's, whose self-interaction tends to spread a carrier. The trapped hole's energy is taken from its orbital, as calculated in the same structure without that carrier. Not all of that study's levels are settled.", "At a charge of 0, it has 6 O at 2.37 Å, where Dy had 6 O at 2.28 Å. At a charge of −1, with one unpaired electron and 71% of the atoms' spin on one La and three Dy, it has 6 O at 2.38 to 2.43 Å, where Dy had 6 O at 2.28 Å. At a charge of +2, it has 6 O at 2.29 to 2.59 Å, where Dy had 6 O at 2.28 Å, and 2 O atoms have moved 0.8 to 0.9 Å off their sites, and two O have formed a bond of 1.49 Å.", "The defect's own relaxation in HSE06 gained 0.03 eV at +2, 0.02 eV at +1, 0.01 eV at 0, 0.02 eV at −1 and 0.04 eV at −2. With self-interaction taken out, the study in r²SCAN traps a hole 0.59 eV from the valence-band top, at a charge of +1. Methods can differ by half an eV or more on such a carrier, even on one structure.", "The following capture's numbers are only for information, and aren't settled, since one of its two states isn't counted as stable. At a charge of +2 the defect can capture an electron from the conduction-band bottom, which frees 4.77 eV. The atoms then move, by 7.0 amu^½ Å in mass-weighted distance, and give 3.89 eV to phonons, so the emission peaks at 0.88 eV. Of that relaxation, 0.27 eV is the correction for the cell's size, mostly for the ions' polarisation beyond it. The motion and its forces are only those within the cell. Any error in HSE06's gap passes into these energies. So this capture's relaxation may include a step from one well to another, which one pair of parabolas doesn't describe, and no phonon energy, Huang–Rhys factor, barrier or width is given. This capture is at the level (+2/+1), 0.69 eV above the valence-band top and 4.77 eV below the conduction-band bottom. That isn't among the levels above, since the state at a charge of +1 misses being stable by 0.25 eV where it comes nearest. In that state, with one unpaired electron and 85% of the atoms' spin on two O, it has 6 O at 2.34 to 2.51 Å, where Dy had 6 O at 2.28 Å.", "Where La has a partly filled d or f shell, its levels are less sure, since its starting structures and spins come from semilocal functionals, and a hybrid too can misplace such a shell.", "HSE06 often makes so wide a gap too narrow, by a few tenths of an eV or, in the widest, by over 2 eV, so levels may lie further from one edge or both than is given, and one just inside the true gap may be missed."], "on DD-RSH-CAM": ["Our DFT code then relaxed the perfect cell and six of the defect's structures in DD-RSH-CAM, on the same lattice. The perfect cell's atoms hardly moved. The valence-band top and the gap of 6.73 eV are DD-RSH-CAM's by our DFT code for the crystal's own cell, whose atoms were relaxed likewise, but on a k-mesh and with its symmetry kept. That narrowed the gap by 0.01 eV. The 4f electrons of Dy are held in the core, so any band edge, level or trapping that they would bring is left out. DD-RSH-CAM's share of exact exchange falls from 100% at short range to 25% at long range, which is the inverse of the crystal's electronic permittivity, and is half way between at 0.3 Å.", "The study in r²SCAN has these doubts. At a charge of +2, some of the holes are in a bond between the host's own O atoms. In r²SCAN the lowest such bond that we found in the perfect crystal, calculated likewise, has its own level (+2/0) 0.33 eV above the valence-band top. The defect's state in r²SCAN lies only 0.08 eV lower than it would with such holes in such bonds far away, so they are taken as the host's, and that method counts no charge from +2 up. A hole traps itself beside it by 0.59 eV, and in the perfect crystal by 0.48 eV, so the defect hardly binds it, and the energy and levels at a charge of +1 aren't counted. Whether a charge more positive than 0 is stable isn't known, since that turns on an energy that this method can't give. The hybrid started only from its structures and what those became in the other hybrid, so a level beside a charge of +1 isn't settled here either.", "At a charge of +2, some of the holes are in a bond between the host's own O atoms. In DD-RSH-CAM the lowest such bond that we found in the perfect crystal, calculated likewise, has its own level (+2/0) 1.36 eV above the valence-band top. The defect's state in DD-RSH-CAM lies only 0.08 eV lower than it would with such holes in such bonds far away, so they are taken as the host's, and that method counts no charge from +2 up. Whether a charge more positive than 0 is stable isn't known.", "At each structure's end our DFT code searched for a lower electronic state, with the net spin free. The atoms were held in that search, so it can miss a state that is lower only once they have moved. For the states that count it found none more than 0.03 eV lower.", "At a charge of +1 the defect was also relaxed from the structure and spin that it has in HSE06, which gave no clearly lower state that it holds tightly.", "With r²SCAN, VASP also relaxed the states that are stable or nearly so in a larger supercell, of 160 atoms whose images lie 15.0 Å apart, and corrected them likewise. That changed their energies by +0.09 eV at +2, +0.01 eV at +1, 0.00 eV at 0 and −0.04 eV at −1. DD-RSH-CAM wasn't run in that cell, and its energies at those charges are given the same changes. Any other charge takes the change of the nearest one that was repeated without a trapped carrier. Where its own hole is spread and not trapped, that state takes the change of the one without it.", "As the Fermi level rises through the gap, the defect's charge seems to go from +2 to 0, then −1. (+2/0) isn't settled, and came out 1.40 eV above the valence-band top and 5.32 eV below the conduction-band bottom. It takes more than one electron at once (negative U), and there the charge +1 lies 0.13 eV higher. (0/−1) lies 6.27 eV above the valence-band top and 0.45 eV below the conduction-band bottom.", "Counting from the valence-band top, the study from r²SCAN's energies, in HSE06's gap of 5.5 eV, has (+2/+1) unsettled at 0.14 eV; (+1/0) at 0.59 eV; (0/−1) at 5.31 eV. That puts (+1/0) 4.86 eV and (0/−1) 0.14 eV below HSE06's conduction-band bottom. That study's energy at a charge of +1 isn't plain r²SCAN's, whose self-interaction tends to spread a carrier. The trapped hole's energy is taken from its orbital, as calculated in the same structure without that carrier. Not all of that study's levels are settled.", "At a charge of 0, it has 6 O at 2.37 Å, where Dy had 6 O at 2.28 Å. At a charge of −1, with one unpaired electron and 71% of the atoms' spin on one La and three Dy, it has 6 O at 2.37 to 2.43 Å, where Dy had 6 O at 2.28 Å. At a charge of +2, it has 6 O at 2.29 to 2.60 Å, where Dy had 6 O at 2.28 Å, and 2 O atoms have moved 0.8 to 1.0 Å off their sites, and two O have formed a bond of 1.45 Å.", "The defect's own relaxation in DD-RSH-CAM gained 0.07 eV at +2, 0.14 eV at +1, 0.01 eV at 0, 0.03 eV at −1 and 0.03 eV at −2. With self-interaction taken out, the study in r²SCAN traps a hole 0.59 eV from the valence-band top, at a charge of +1. Methods can differ by half an eV or more on such a carrier, even on one structure.", "The following capture's numbers are only for information, and aren't settled, since one of its two states isn't counted as stable. At a charge of +2 the defect can capture an electron from the conduction-band bottom, which frees 5.19 eV. The atoms then move, by 8.2 amu^½ Å in mass-weighted distance, and give 4.34 eV to phonons, so the emission peaks at 0.85 eV. Of that relaxation, 0.28 eV is the correction for the cell's size, mostly for the ions' polarisation beyond it. The motion and its forces are only those within the cell. Any error in DD-RSH-CAM's gap passes into these energies. So this capture's relaxation may include a step from one well to another, which one pair of parabolas doesn't describe, and no phonon energy, Huang–Rhys factor, barrier or width is given. This capture is at the level (+2/+1), 1.54 eV above the valence-band top and 5.19 eV below the conduction-band bottom. That isn't among the levels above, since the state at a charge of +1 misses being stable by 0.13 eV where it comes nearest. In that state, with one unpaired electron and 83% of the atoms' spin on one O, it has 6 O at 2.36 to 2.44 Å, where Dy had 6 O at 2.28 Å.", "Where La has a partly filled d or f shell, its levels are less sure, since its starting structures and spins come from semilocal functionals, and a hybrid too can misplace such a shell.", "In our tests on oxides of Zn, Cd or main-group metals, DD-RSH-CAM's gap was usually wider than the measured one, in nine of them by 0.7 eV on average. So this gap may be too wide, and levels may lie nearer one edge or both than is given."]}, "run_times": ["HSE06 single point, with a search for lower states, in our DFT code, 2 runs (80 atoms): 390 to 757 s each on 8 vCPUs (AMD EPYC, Intel Xeon).", "HSE06 relaxation, with a search for lower states, in our DFT code, 7 runs (80 atoms): 262 to 2,161 s each on 8 vCPUs (AMD EPYC, Intel Xeon).", "HSE06 band edges of the host in our DFT code (40 atoms): 62 s on 16 vCPUs (AMD EPYC).", "HSE06 relaxation of the host's own cell in our DFT code (40 atoms): 125 s on 8 vCPUs (AMD EPYC).", "HSE06 band edges of the host in our DFT code (40 atoms): 200 s on 8 vCPUs (Intel Xeon).", "DD-RSH-CAM single point, with a search for lower states, in our DFT code, 2 runs (80 atoms): 574 to 1,014 s each on 8 vCPUs (AMD EPYC).", "DD-RSH-CAM relaxation, with a search for lower states, in our DFT code, 8 runs (80 atoms): 232 to 9,109 s each on 8 vCPUs (AMD EPYC, Intel Xeon).", "DD-RSH-CAM band edges of the host in our DFT code (40 atoms): 78 s on 16 vCPUs (AMD EPYC).", "DD-RSH-CAM relaxation of the host's own cell in our DFT code (40 atoms): 244 s on 8 vCPUs (AMD EPYC).", "DD-RSH-CAM band edges of the host in our DFT code (40 atoms): 572 s on 8 vCPUs (Intel Xeon).", "HSE06 single point of a reference in our DFT code, 2 runs (2 to 4 atoms): 31 to 67 s each on 8 vCPUs (AMD EPYC).", "r²SCAN single point, with a search for lower states, in our DFT code, 5 runs (80 atoms): 59 to 446 s each on 8 vCPUs (AMD EPYC, Intel Xeon).", "r²SCAN single point of a reference in our DFT code, 2 runs (2 to 4 atoms): 4 to 5 s each on 8 vCPUs (AMD EPYC)."]}